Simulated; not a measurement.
{"formula": "Cu2MoO5", "space_group": "C2/m", "property": "phonon spectrum", "method": {"name": "harmonic phonons by finite displacements in r²SCAN", "program": "The DFT code for the forces and phonopy 4.13 for the interpolation, with our own scripts for the force constants and sums", "known_error": "In our tests of r²SCAN on magnetic insulators, mostly with a U, the highest optical frequency at Γ, without any longitudinal shift, was typically 1% from the measured one and at worst 35% (17 crystals), and the entropy, which lacks the spins' part, up to 22% too low (4)."}, "notes": ["The force constants are from frozen waves at 6 distinct wavevectors, on a superlattice that is at least 11 Å across.", "Its magnetic state has less symmetry than its space group, as has any distortion that comes with it, which can split modes, and where it makes two kinds of one named point, the softer is listed.", "The LO–TO splitting is from Born charges and ε∞ found by perturbation theory with PBEsol+U, on the crystal as relaxed in PBEsol+U, with a U of 7 eV on Cu and 4.38 eV on Mo, so the longitudinal modes and the highest frequency are less sure than the rest.", "The optical frequencies at Γ are without the shift of the longitudinal modes.", "The sums over the modes are given whether or not the crystal survives to each temperature, and leave out anharmonicity, thermal expansion and the spins' part.", "An instability between the calculated wavevectors could be missed, as could a weak one to a uniform strain.", "The Debye temperature is that of a Debye spectrum with the same mean frequency, and can lie far from the usual one, which rests on the sound waves.", "Wavevectors q are in the reciprocal axes of the conventional cell.", "The remaining notes are on the crystal's structure and ground state.", "r²SCAN can choose the wrong magnetic order, or give one to a crystal that really has none."], "caution": "Some of these results are doubtful; see the notes after them.", "values": {"has_imaginary_modes": false, "highest_frequency_cm-1": 987, "optical_frequencies_at_gamma_cm-1": [64, 71, 89, 94, 100, 110, 115, 120, 142, 150, 150, 162, 177, 207, 208, 214, 221, 241, 260, 262, 288, 299, 315, 320, 338, 341, 348, 352, 371, 387, 411, 453, 457, 475, 504, 524, 536, 759, 760, 784, 801, 878, 886, 925, 934], "highest_longitudinal_frequency_at_gamma_cm-1": 987, "frequencies_at_zone_boundary_cm-1": {"q = (1, 0, 0)": [21, 38, 81, 89, 92, 99, 111, 120, 122, 124, 139, 141, 148, 153, 163, 176, 181, 211, 230, 233, 237, 252, 261, 294, 310, 314, 316, 322, 325, 354, 356, 356, 382, 418, 455, 457, 483, 491, 522, 554, 758, 766, 823, 827, 880, 885, 927, 934], "q = (0, 0, 1/2)": [32, 41, 64, 72, 82, 88, 90, 104, 105, 115, 117, 135, 150, 155, 162, 176, 180, 193, 217, 223, 246, 266, 290, 292, 300, 310, 311, 331, 339, 341, 359, 379, 401, 410, 451, 456, 474, 503, 537, 539, 758, 761, 796, 796, 879, 907, 927, 979], "q = (1, 0, 1/2)": [53, 76, 76, 92, 95, 106, 112, 113, 113, 128, 132, 134, 152, 152, 166, 178, 186, 209, 222, 223, 247, 260, 264, 290, 304, 310, 316, 319, 319, 322, 354, 387, 403, 403, 454, 455, 483, 491, 518, 562, 761, 763, 821, 827, 879, 883, 927, 936], "q = (1/2, 1/2, 0)": [54, 57, 73, 76, 82, 84, 102, 112, 118, 131, 133, 143, 153, 155, 173, 179, 207, 207, 219, 224, 226, 237, 285, 288, 301, 313, 321, 323, 337, 348, 358, 360, 401, 402, 464, 466, 481, 490, 524, 542, 767, 775, 796, 833, 873, 891, 927, 937], "q = (1/2, 1/2, 1/2)": [62, 69, 74, 76, 85, 90, 105, 105, 108, 113, 132, 141, 153, 159, 176, 187, 194, 196, 217, 222, 240, 250, 282, 291, 299, 300, 319, 329, 344, 355, 359, 365, 398, 399, 463, 466, 484, 491, 518, 542, 767, 776, 805, 815, 883, 895, 928, 929]}, "dispersion_cm-1": {"(ζ, 0, 0)": {"ζ = 0": [0, 0, 0, 64, 71, 89, 97, 100, 110, 115, 123, 142, 150, 152, 162, 177, 207, 208, 214, 222, 241, 262, 262, 290, 301, 315, 320, 338, 341, 348, 352, 371, 387, 422, 453, 457, 490, 504, 535, 536, 759, 760, 785, 834, 886, 887, 925, 967], "ζ = 1/2*": [39, 56, 71, 80, 82, 97, 100, 111, 116, 120, 129, 134, 147, 156, 165, 175, 185, 198, 216, 226, 245, 264, 277, 289, 306, 311, 314, 325, 328, 329, 352, 385, 401, 408, 453, 458, 480, 498, 528, 548, 758, 764, 803, 832, 875, 892, 923, 954], "ζ = 1": [21, 38, 81, 89, 92, 99, 111, 120, 122, 124, 139, 141, 148, 153, 163, 176, 181, 211, 230, 233, 237, 252, 261, 294, 310, 314, 316, 322, 325, 354, 356, 356, 382, 418, 455, 457, 483, 491, 522, 554, 758, 766, 823, 827, 880, 885, 927, 934]}, "(0, ζ, 0)": {"ζ = 0": [0, 0, 0, 64, 78, 89, 94, 100, 110, 115, 120, 150, 150, 151, 162, 177, 207, 214, 221, 230, 242, 260, 262, 288, 299, 315, 320, 341, 347, 352, 354, 371, 388, 411, 453, 457, 475, 524, 532, 539, 760, 784, 801, 839, 878, 886, 925, 934], "ζ = 1/2*": [12, 73, 74, 82, 84, 97, 104, 111, 116, 119, 127, 141, 146, 154, 182, 185, 190, 198, 212, 228, 243, 252, 282, 292, 294, 317, 321, 326, 335, 354, 356, 372, 392, 402, 461, 468, 474, 500, 520, 541, 765, 775, 813, 826, 881, 885, 928, 928], "ζ = 1": [21, 38, 81, 89, 92, 99, 111, 120, 122, 124, 139, 141, 148, 153, 163, 176, 181, 211, 230, 233, 237, 252, 261, 294, 310, 314, 316, 322, 325, 354, 356, 356, 382, 418, 455, 457, 483, 491, 522, 554, 758, 766, 823, 827, 880, 885, 927, 934]}, "(0, 0, ζ)": {"ζ = 0": [0, 0, 0, 64, 71, 89, 95, 100, 110, 115, 126, 142, 150, 150, 162, 177, 207, 208, 214, 222, 241, 262, 263, 288, 300, 315, 320, 338, 345, 348, 352, 371, 387, 417, 453, 457, 475, 504, 536, 542, 759, 760, 785, 804, 886, 913, 925, 987], "ζ = 1/4*": [22, 28, 60, 74, 75, 89, 94, 98, 103, 106, 120, 128, 146, 162, 168, 183, 188, 210, 218, 220, 241, 252, 281, 290, 300, 314, 318, 334, 343, 344, 355, 373, 395, 414, 452, 456, 475, 504, 537, 541, 758, 761, 788, 802, 883, 909, 926, 983], "ζ = 1/2": [32, 41, 64, 72, 82, 88, 90, 104, 105, 115, 117, 135, 150, 155, 162, 176, 180, 193, 217, 223, 246, 266, 290, 292, 300, 310, 311, 331, 339, 341, 359, 379, 401, 410, 451, 456, 474, 503, 537, 539, 758, 761, 796, 796, 879, 907, 927, 979]}}, "density_of_states": {"bin_width_cm-1": 50, "percent_of_modes": [2, 11, 13, 9, 10, 6, 11, 6, 2, 8, 4, 0, 0, 0, 0, 5, 3, 4, 4, 0]}, "mean_frequency_cm-1": 353, "mean_frequency_by_element_cm-1": {"Cu": 189, "Mo": 288, "O": 431}, "debye_temperature_of_the_mean_frequency_K": 676, "widest_gap_cm-1": 196, "branch_groups": [{"branches": 34, "range_cm-1": [0, 423], "kinetic_energy_percent": {"O": 52, "Cu": 34, "Mo": 14}}, {"branches": 6, "range_cm-1": [451, 562], "kinetic_energy_percent": {"O": 90}}, {"branches": 4, "range_cm-1": [758, 844], "kinetic_energy_percent": {"O": 82, "Mo": 18}}, {"branches": 4, "range_cm-1": [873, 987], "kinetic_energy_percent": {"O": 89, "Mo": 11}}], "zero_point_energy_meV_per_atom": 65.6, "vibrational_free_energy_meV_per_atom": {"50 K": 65, "100 K": 63, "200 K": 51, "298 K": 31, "600 K": -65, "1000 K": -247}, "vibrational_entropy_J_per_K_mol_atoms": {"50 K": 2.3, "100 K": 6.9, "200 K": 15.6, "298 K": 22.6, "600 K": 37.5, "1000 K": 49.6}, "isochoric_heat_capacity_J_per_K_mol_atoms": {"50 K": 4.2, "100 K": 9.4, "200 K": 15.8, "298 K": 19.1, "600 K": 23.0, "1000 K": 24.2}, "isochoric_specific_heat_at_298_K_J_per_g_K": 0.505, "mean_on_site_force_constant_N_per_m": {"Cu": 180, "Mo": 914, "O": 240}, "rms_displacement_along_one_axis_at_298_K_Å": null, "rms_displacement_along_one_axis_at_0_K_Å": null, "rms_displacement_by_axis_at_298_K_Å": null}, "structure": {"cell": {"a": 9.504, "b": 6.497, "c": 8.074, "beta": 121.23}, "sites": [["Cu", "4e", 0.25, 0.25, 0], ["Cu", "4i", 0.0578, 0, 0.1992], ["Mo", "4i", 0.4089, 0, 0.69], ["O", "4i", 0.1548, 0, 0.0345], ["O", "4i", 0.2584, 0, 0.4409], ["O", "4i", 0.319, 0, 0.8304], ["O", "8j", 0.0361, 0.2748, 0.7523]], "relaxed_in": "r²SCAN", "starting_structure": "a calculated one from the Open Quantum Materials Database"}, "ground_state": {"method": "r²SCAN", "program": "dft", "energy_above_hull_meV_per_atom": 31, "magnetic_order": "antiferromagnetic"}, "notes_on_the_results": {"notes": ["No mode is imaginary at the wavevectors that were calculated. Between them the interpolation dips to 11i cm⁻¹ in a few modes, which is probably its own error. Calculated directly at q = (0, 1/3, 0), where it gave 10i, the lowest mode is 15 cm⁻¹.", "The zone's boundary is listed only where a wave doubles the cell. The softest mode there has 69% of its kinetic energy on Cu, 18% on O and 13% on Mo, and moves the atoms mostly along b. Cu moves furthest.", "The displacements are unsettled and may be far off, and the sums at 50 to 200 K are less sure than the rest, since they rest on the longest waves, which the interpolation makes too soft.", "The forces are those of its calculated antiferromagnetic order at 0 K.", "The dispersion's lines are in the reciprocal axes of the conventional cell, and run from Γ up to the wave that doubles the primitive cell. A point with * is interpolated, which is least sure for the lowest branches, and can make a real mode imaginary. At ζ = 0 the longitudinal modes have their shift for that direction. Here the interpolation may well make the lowest modes too soft.", "The remaining notes are on the crystal's structure and ground state.", "In its magnetic order, a distortion shifts atoms by up to 0.02 Å, which is averaged out in the structure that is given.", "Without a U, the gap in r²SCAN of a compound with moments on an open d shell can be several times too narrow."]}, "run_times": {"this_property": ["r²SCAN single point, 242 runs (spin-polarised): from 25 s (32 atoms, 64 k-points) to 4.7 min (96 atoms, 20 k-points) on 16 vCPUs (AMD EPYC), summing to 5.2 h.", "PBEsol+U single point, 2 runs (32 atoms, 24 k-points, spin-polarised): 31 s each on 4 vCPUs (AMD EPYC).", "PBEsol+U single point (32 atoms, 90 k-points, spin-polarised): 40 s on 16 vCPUs (AMD EPYC).", "PBEsol+U search for the lowest filling of the orbitals (32 atoms, 8 k-points, spin-polarised, light settings): 62 s on 4 vCPUs (AMD EPYC).", "PBEsol+U relaxation (32 atoms, 24 k-points, spin-polarised, 6 steps): 29 s on 16 vCPUs (AMD EPYC).", "PBEsol+U single point with band energies, 3 runs (32 atoms, 90 k-points, spin-polarised): from 47 s (bands at 20 k-points) to 81 s (bands at 73 k-points) on 16 vCPUs (AMD EPYC), summing to 3.0 min.", "PBEsol+U DFPT permittivity and Born charges with their ground state (32 atoms, 36 k-points, 96-point k-mesh for the field's response in a reduced basis, spin-polarised): 11 min on 16 vCPUs (AMD EPYC).", "phonopy, phonon spectrum and thermal properties from given force constants (16 atoms): 8 s on 4 vCPUs (AMD EPYC).", "phonopy, phonon density of states from given force constants (16 atoms): 5 s on 4 vCPUs (AMD EPYC).", "phonopy, phonon dispersion from given force constants (16 atoms): 3 s on 4 vCPUs (AMD EPYC).", "Together these used 87 vCPU-hours."]}}